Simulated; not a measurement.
{"formula": "CaFe2Br8", "space_group": "C2/m", "property": "magnetic ground state among collinear orders", "method": {"name": "r²SCAN+U+rVV10 (U = 2.5 eV on Fe)", "program": "dft", "known_error": "On oxides and halides with a U in our tests, it told rightly whether a magnet has a net moment or is an antiferromagnet in 158 of 184, missed measured ordered moments by 0.3 μB on average, and gave an order to 10 of 11 that really have none. Its competing phases and elements may have used any of our builds. Put on one zero, their energies agreed within 0.13 meV per atom in nine of ten, but about one magnetic run in fifty ended in another state."}, "notes": ["The moments are spins alone, and a site's is that within a sphere whose radius is about 0.4 of its atom's shortest bond.", "A label such as Br1 counts that element's sites, in the structure's order.", "In our tests on five chlorides and bromides, the gap in r²SCAN with a U was up to 1.5 eV too narrow."], "caution": "Some of these results are doubtful; see the notes after them.", "structure": {"cell": {"a": 13.808, "b": 7.906, "c": 6.567, "beta": 95.28}, "sites": [["Ca", "2a", 0, 0, 0], ["Fe", "4i", 0.1806, 0, 0.6291], ["Br", "4i", 0.1785, 0, 0.2676], ["Br", "4i", 0.3407, 0, 0.7613], ["Br", "8j", 0.0926, 0.2363, 0.7434]], "relaxed_in": "r²SCAN+U+rVV10 (U = 2.5 eV on Fe)", "starting_structure": "a calculated one from the Alexandria database"}, "values": {"magnetic_order": "antiferromagnetic", "kind_of_order_is_decided_in_this_method": true, "net_moment_μB_per_formula_unit": 0.0, "site_moments_μB": {"Fe": [3.86, -3.86], "Br1": [0.12, -0.12], "Br2": [0.17, -0.17], "Br3": [0.12, -0.12]}, "list_of_orders": [{"order": "the ground state's order (spins opposed in all of the Fe–Fe pairs at 4.77 Å, none at 5.11 Å and none at 6.57 Å)", "energy_meV_per_magnetic_atom": -12.8}, {"order": "spins opposed in all of the Fe–Fe pairs at 4.77 Å, all at 5.11 Å and none at 6.57 Å", "energy_meV_per_magnetic_atom": -11.1}, {"order": "spins opposed in none of the Fe–Fe pairs at 4.77 Å, all at 5.11 Å and all at 6.57 Å", "energy_meV_per_magnetic_atom": -9.9}, {"order": "spins opposed in half of the Fe–Fe pairs at 4.77 Å, all at 5.11 Å and none at 6.57 Å", "energy_meV_per_magnetic_atom": -9.4}, {"order": "parallel spins", "energy_meV_per_magnetic_atom": 0}]}, "ground_state": {"method": "r²SCAN+U+rVV10", "program": "dft", "energy_above_hull_meV_per_atom": 46}, "notes_on_the_results": {"notes": ["By their coarse meshes of k-points, the list's energies can be several meV off.", "The crystal's relaxation moved far from the starting structure.", "Spins are opposed in all of the Fe–Fe pairs at 4.77 Å and in none at 5.12 Å. The spins form alternating (010) layers, 4.0 Å apart.", "This is the lowest state found from 18 collinear starts. The list's distances and energies, per Fe, are from rougher runs with fewer k-points, on the structure relaxed from parallel spins. With the two compared states relaxed and with the full k-points, this state lies 13.3 meV per Fe below parallel spins. The list leaves out further states, from −7.4 up."]}}